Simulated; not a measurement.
{"material": "amorphous Si₈₉B₁₁ at 2.244 g/cm³", "nominal_atomic_percent": {"B": 11.0, "Si": 89.0}, "how_its_cells_were_made": "Learned potentials (NEPs) cooled 6 melts of about 100 atoms (starting temperature 2500 to 2900 K) at 5.4 to 360 K/ps, at the stated density. Of several coolings of each, the amorphous one of lowest energy was annealed by the learned potential PET-MAD. The amorphous ones were 3 from NEP89 and 3 from the NEP fitted to PBEsol. VASP, in r²SCAN+rVV10 without spin, then relaxed each glass's atoms at 0 K. Springs hindered gas molecules from forming while it was hot. The density is an input. So fast a quench leaves far more dangling bonds than a real film has, and the composition may really crystallise or unmix.", "cells": 6, "density": {"method": "It's an input.", "g_per_cm3": 2.24}, "pressure": {"method": "The static pressure at that density, in r²SCAN+rVV10 by our DFT code.", "known_error": "It was within 1.5 GPa of VASP's in 19 films. It depends on the quench, and isn't a prediction of a deposited film's stress.", "gpa": -2.0}, "thermal_conductivity": {"method": "Calculated by the harmonic theory of Allen and Feldman, in r²SCAN+rVV10 without spin, by our plane-wave PAW DFT code. That relaxed each cell's atoms again at its volume, to 0.003 eV/Å, and found its force constants by perturbation theory, at 500 eV and the k-point (¼, ¼, ¼). They were interpolated to 4×4×4 wavevectors. The long-ranged forces of the Born charges are left out in every cell, where the filled and empty levels at that k-point, which may be a defect's, lie within 0.5 eV, and the levels there are smeared by 0.05 eV. A mode's diffusivity sums its couplings to the others by the heat flux, and we gave that sum's delta function a Gaussian's standard deviation of 1.1 to 1.2 meV, which is four spacings of the lower half of the modes. The modes have Bose–Einstein statistics, and the structure is frozen at every temperature. Anharmonicity, the long free paths of sound waves, any electrons' heat and a film's interfaces are left out.", "known_error": "It failed its check, and can read far too low. For 17 films of silicon nitride, silicon and carbon at room temperature, it gave a median 0.7 of the measured value, and 0.4 to 1.0 for eight in ten. It told them apart no better than one constant does. Hydrogenated silicon came out at a third of the measured value, and a bulk diamond-like carbon at under a tenth. Three carbon films read 0.8 to 1.5 at room temperature, and 0.4 to 0.9 at 100 K.", "numerical_tests": "In tests on ten networks' cells, more k-points moved the value at 300 K by 1% or less, and the Born charges' forces by up to 3%. Twice the atoms raised silicon's by 11%. VASP's force constants, with our own sum, agreed within about 1% in one cell.", "cautions": ["Some of these results are doubtful; see the notes after them."], "at_300_k_w_per_m_k": 0.765, "its_standard_error_over_the_cells": 0.007, "by_cell_at_300_k_w_per_m_k": {"1": 0.775, "2": 0.739, "3": 0.764, "4": 0.75, "5": 0.774, "6": 0.786}, "thermal_diffusivity_at_300_k_mm2_per_s": 0.451, "by_temperature_w_per_m_k": {"100 K": 0.459, "150 K": 0.605, "200 K": 0.687, "250 K": 0.735, "300 K": 0.765, "400 K": 0.797, "500 K": 0.814, "600 K": 0.823}, "notes_on_the_results": {"cautions": ["In cells 1, 4, 5 and 6, halving or doubling the Gaussian changes the value at 300 K by 11 to 15%.", "In every cell, halving or doubling the Gaussian changes the value at 100 K by 13 to 23%."]}}, "minimum_thermal_conductivity": {"method": "Cahill and Pohl's formula, for comparison, with the speeds of sound from Voigt's averages of VASP's r²SCAN+rVV10 elastic constants. For those a learned potential proposed how the ions follow a strain.", "known_error": "For 17 films, the value at 300 K was a median 0.75 of the measured one, and 0.55 to 1.5 for eight in ten. It told them apart no better than one constant does.", "longitudinal_and_transverse_speeds_km_per_s": [7.78, 4.56], "at_300_k_w_per_m_k": 1.1, "at_high_temperature_w_per_m_k": 1.3}, "thermodynamics": {"method": "Our harmonic sums over the same r²SCAN+rVV10 modes of our DFT code, at constant volume.", "known_error": "They weren't checked against measurements. They leave out anharmonicity, expansion, the glass transition and the configurational entropy.", "heat_capacity_j_per_g_k": {"100 K": 0.303, "150 K": 0.478, "200 K": 0.607, "250 K": 0.695, "300 K": 0.756, "400 K": 0.83, "500 K": 0.869, "600 K": 0.893}, "vibrational_entropy_at_300_k_j_per_k_and_mole_of_atoms": 19.9, "zero_point_energy_mev_per_atom": 62.0}, "vibrations": {"method": "Our sums over the same harmonic r²SCAN+rVV10 modes and Allen–Feldman diffusivities of our DFT code, with the cells pooled. A participation ratio is 1 where all atoms share a mode's energy equally.", "known_error": "They weren't checked against measurements. In four cells of various glasses, VASP's wavenumbers agreed within about 5 cm⁻¹ (root mean square). So small a cell describes the lowest band poorly, and overstates a localised mode's participation ratio.", "columns": ["per cent of the modes", "their mean diffusivity in mm²/s", "per cent of the conductivity at 300 K", "their mean participation ratio at Γ"], "by_wavenumber_per_cm": {"0 to 100": [4.0, 1.715, 18.8, 0.43], "100 to 200": [27.1, 0.586, 42.4, 0.54], "200 to 300": [12.6, 0.636, 19.9, 0.46], "300 to 400": [19.3, 0.304, 13.1, 0.45], "400 to 500": [25.3, 0.112, 5.5, 0.33], "500 to 600": [5.8, 0.023, 0.2, 0.1], "600 to 700": [2.8, 0.006, 0.0, 0.05], "700 to 800": [1.4, 0.003, 0.0, 0.04], "800 to 900": [0.9, 0.002, 0.0, 0.04], "900 to 1000": [0.5, 0.001, 0.0, 0.03], "1000 to 1100": [0.2, 0.0, 0.0, 0.03], "1100 to 1200": [0.1, 0.0, 0.0, 0.03]}}, "run_times": ["r²SCAN+rVV10 relaxation, perturbation theory and Allen–Feldman sums in our DFT code, 6 runs (97 to 104 atoms): 609 to 1,831 s each on 16 vCPUs (AMD EPYC)."]}